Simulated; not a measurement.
{"formula": "Y2MgZn", "space_group": "P4/mmm", "property": "a calculation that gave no result", "of": {"calculation": "magnetocrystalline anisotropy", "settings": {"functional": "r2SCAN", "self-consistent": false}}, "method": {"name": "magnetocrystalline anisotropy, for the crystal as relaxed in r²SCAN", "program": "dft"}, "caution": "The crystal's structure or ground state is in some doubt; see the notes after the results.", "structure": {"cell": {"a": 3.616, "c": 7.698}, "sites": [["Y", "2g", 0, 0, 0.2761], ["Mg", "1c", 0.5, 0.5, 0], ["Zn", "1d", 0.5, 0.5, 0.5]], "relaxed_in": "r²SCAN", "starting_structure": "a calculated one from the Alexandria database"}, "ground_state": {"method": "r²SCAN", "program": "dft", "energy_above_hull_meV_per_atom": 5, "magnetic_order": "ferromagnetic", "kind_of_order_is_decided_in_this_method": false}, "notes_on_the_results": {"notes": ["The anisotropy is not settled, since the spins' response to spin–orbit coupling could not be solved.", "The remaining notes are on the crystal's structure and ground state.", "The magnetic order is undecided, since a rougher run with opposed spins, which are slight within the atomic spheres, ended near or below parallel spins and wasn't followed up. DFT often gives a metal weak moments that the real one lacks, so this one's may not be real."]}, "run_times": {"this_calculation": ["r²SCAN single point with force-theorem magnetic anisotropy, stopped by an error (4 atoms, 432 k-points, spin-polarised): 17 s on 16 vCPUs (AMD EPYC)."]}}